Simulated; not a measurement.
{"formula": "K2ReOCl5", "space_group": "Pnma", "property": "refractive index and optical absorption", "method": {"name": "r²SCAN+rVV10 by independent particles, moved to HSE06's gap, without excitons, local fields, phonons or spin–orbit coupling", "program": "dft", "known_error": "In our tests on 54 crystals with direct gaps over 1.2 eV, it missed the refractive index measured below the gap by 3% on average, while Abbe numbers were about a quarter too high, and absorption near the edge was often only half the measured."}, "notes": ["The onsets share the error of HSE06's gap. In our tests on 25 oxides of early transition metals to which it gave 2 to 4 eV, HSE06 missed the measured gap, mostly an edge of absorption, by 0.4 eV on average, and was usually too wide."], "caution": "Some of these results are doubtful; see the notes after them.", "structure": {"cell": {"a": 12.973, "b": 9.917, "c": 6.657}, "sites": [["K", "8d", 0.1397, 0.0012, 0.1753], ["Re", "4c", 0.4042, 0.25, 0.1675], ["O", "4c", 0.0041, 0.25, 0.489], ["Cl", "4c", 0.2506, 0.25, 0.4004], ["Cl", "4c", 0.2739, 0.25, 0.9175], ["Cl", "4c", 0.4992, 0.25, 0.4743], ["Cl", "8d", 0.1087, 0.5107, 0.6871]], "relaxed_in": "r²SCAN+rVV10", "starting_structure": "a calculated one from the Materials Project"}, "values": {"refractive_index_at_long_wavelengths": 1.85, "electronic_permittivity": 3.4, "refractive_index_at_589_nm": 1.92, "refractive_index_at_589_nm_by_polarisation": {"along a": 1.92, "along b": 1.91, "along c": 1.91}, "birefringence_at_long_wavelengths": 0.017, "birefringence_at_589_nm": 0.013, "abbe_number": null, "onset_of_direct_absorption_at_1_per_μm_eV": 2.3, "onset_above_band_gap_eV": 0.03, "onset_of_direct_absorption_at_10_per_μm_eV": 4.37, "direct_absorption_at_589_nm_per_μm": 0, "efficiency_of_an_ideal_solar_cell_0.5_μm_thick_by_direct_absorption_percent": 11.0}, "ground_state": {"method": "r²SCAN+rVV10", "program": "dft", "energy_above_hull_meV_per_atom": 28, "magnetic_order": "none"}, "notes_on_the_results": {"notes": ["Every transition is moved up by 1.24 eV, which makes the least direct gap 2.27 eV, as in HSE06. That is also its band gap.", "The transition across r²SCAN+rVV10's least direct gap, at Γ, is forbidden or nearly so: its Kane energy 2|p|²/m is under 0.01 eV. No transition at that point up to 3.0 eV higher has a mean Kane energy of 1 eV.", "The polarisations' onsets lie close together: their spread, from where one reaches 1 per μm to where all do, is 0.04 eV.", "Up to 9 eV, the mean ε₂, smoothed by 0.1 eV, has peaks of 0.39 at 2.6 eV, 2.0 at 4.8 eV, 1.9 at 5.9 eV and 4.8 at 8.7 eV.", "The mean index rises by 0.0968 from 656 to 486 nm, for an Abbe number of 9.5, which doesn't count, since the crystal absorbs at or near those wavelengths.", "Sunlight (AM1.5G) offers 9.5 mA/cm² above the band gap of 2.27 eV, of which a film 500 nm thick on a mirror, with no reflection at its front, absorbs 6.1. With only the radiative loss of a perfect absorber with that gap, a film's efficiency would be 11.0%. That is as uncertain as the absorption near the edge.", "The shift exceeds the gap that it corrects, so the strength of the absorption near the edge is uncertain. If p, d or f levels of Re form a band edge, spin–orbit coupling mixes them, which can brighten a weak or forbidden transition, though not one that parity forbids.", "The remaining notes are on the crystal's structure and ground state.", "At its size, the gap in r²SCAN+rVV10 is typically 20 to 40% too narrow, by our tests, and can be under half the real one."]}, "run_times": {"this_property": ["HSE06 single point with band energies (36 atoms, 12 k-points, bands at 6 k-points): 35 s on 32 vCPUs (AMD EPYC).", "r²SCAN+rVV10 single point with independent-particle optics (36 atoms, 24 k-points, 12-point k-mesh for the optics, 325 bands, k·p interpolation between the k-points): 74 s on 16 vCPUs (AMD EPYC).", "r²SCAN+rVV10 single point with independent-particle optics (36 atoms, 24 k-points, 1 k-point for the optics, 73 empty bands): 44 s on 16 vCPUs (AMD EPYC).", "Together these used 50 vCPU-minutes."]}}